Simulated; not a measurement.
{"formula": "Cs2PbBr2Cl4", "space_group": "I4/mmm", "property": "electric field gradients and quadrupole couplings", "method": {"name": "r²SCAN+rVV10", "program": "dft", "known_error": "In our tests on 74 crystals, 83 quadrupole couplings of various elements lay typically 10% from the measured ones, and within 25% four times in five, though small ones can be far off."}, "notes": ["The gradients are for atoms at rest. Vzz is the tensor's principal value of largest size. A coupling is the size of eQVzz/h, for the isotope's tabulated quadrupole moment Q (Stone, IAEA, INDC(NDS)-0833, 2021).", "Spin–orbit coupling is left out, which can move the gradients at and beside Pb. In our tests it moved some heavy elements' by next to nothing, and Bi's in Bi₂Se₃ by over half.", "We haven't compared a gradient at Pb with measurement, so the known error doesn't cover it."], "caution": "The crystal's structure or ground state is in some doubt; see the notes after the results.", "structure": {"cell": {"a": 7.553, "c": 10.264}, "sites": [["Cs", "4d", 0, 0.5, 0.25], ["Pb", "2a", 0, 0, 0], ["Br", "4e", 0, 0, 0.2603], ["Cl", "8h", 0.24, 0.24, 0]], "relaxed_in": "r²SCAN+rVV10", "starting_structure": "a calculated one from the Alexandria database"}, "values": {"sites": {"Cs": {"Vzz_1e21_V_per_m2": 0.48, "asymmetry": 0.0, "isotope": "133Cs", "quadrupole_coupling_size_MHz": 0.04, "highest_NQR_line_MHz": 0.009}, "Pb": {"Vzz_1e21_V_per_m2": -5.35, "asymmetry": 0.0}, "Br": {"Vzz_1e21_V_per_m2": 42.3, "asymmetry": 0.0, "isotope": "79Br", "quadrupole_coupling_size_MHz": 316, "highest_NQR_line_MHz": 158}, "Cl": {"Vzz_1e21_V_per_m2": 16.9, "asymmetry": 0.04, "Vzz_axis": "at right angles to c (towards a neighbouring Pb)", "isotope": "35Cl", "quadrupole_coupling_size_MHz": 33.3, "highest_NQR_line_MHz": 16.7}}}, "ground_state": {"method": "r²SCAN+rVV10", "program": "dft", "energy_above_hull_meV_per_atom": 8, "magnetic_order": "none"}, "notes_on_the_results": {"notes": ["Among the atoms of Cl, Vzz lies along 2 different directions.", "By Löwdin's projections, Cl's p orbital along the axis of Vzz holds 1.61 electrons, and the two across it 1.89 each on average. These counts move charge from anions to cations, so they compare only between sites with like neighbours, and to about 0.03 electron. In our tests such counts followed large changes of a gradient, but not always those of about 10%.", "The remaining notes are on the crystal's structure and ground state.", "At its size, the gap in r²SCAN+rVV10 is typically 20 to 40% too narrow, by our tests, and can be under half the real one."]}, "run_times": {"this_property": ["r²SCAN+rVV10 single point with electric field gradients (9 atoms, 5×5×5 k-mesh): 7 s on 4 vCPUs (AMD EPYC).", "r²SCAN+rVV10 single point (9 atoms, 5×5×5 k-mesh): 8 s on 4 vCPUs (AMD EPYC).", "Together these used 60 vCPU-seconds."]}}